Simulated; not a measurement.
{"formula": "C10H9Cl2HgN3", "space_group": "P-1", "property": "band gap under pressure", "method": {"name": "r²SCAN+rVV10, from cells of slightly less and more volume with the shape and atoms relaxed, at 0 K", "program": "dft", "known_error": "In our tests of r²SCAN on nine mostly stiff crystals without moments, the gap's dE/d ln V was on average 1.0 eV from the measured one and its dE/dP 7 meV per GPa, though a soft crystal's error per GPa can be many times that."}, "notes": ["The slopes leave out spin–orbit coupling, which can change them.", "The remaining notes are on the crystal's structure and ground state.", "In a crystal of molecules, the gap in r²SCAN+rVV10 was typically 35 to 45% narrower than by G₀W₀ in our tests."], "caution": "Some of these results are doubtful; see the notes after them.", "structure": {"cell": {"a": 8.195, "b": 8.3, "c": 9.362, "alpha": 110.51, "beta": 106.98, "gamma": 94.04}, "sites": [["Hg", "2i", 0.2192, 0.1972, 0.0798], ["C", "2i", 0.1256, 0.8106, 0.3761], ["C", "2i", 0.1228, 0.6767, 0.4334], ["C", "2i", 0.1588, 0.7806, 0.2341], ["C", "2i", 0.1522, 0.5179, 0.3427], ["C", "2i", 0.1887, 0.6151, 0.1489], ["C", "2i", 0.2788, 0.4695, 0.9016], ["C", "2i", 0.3288, 0.5191, 0.789], ["C", "2i", 0.3378, 0.1933, 0.7908], ["C", "2i", 0.3828, 0.3996, 0.6764], ["C", "2i", 0.3866, 0.2316, 0.6758], ["N", "2i", 0.1829, 0.4857, 0.2025], ["N", "2i", 0.2242, 0.5954, 0.0094], ["N", "2i", 0.2842, 0.3086, 0.9018], ["H", "2i", 0.1044, 0.9388, 0.4427], ["H", "2i", 0.1013, 0.6966, 0.5466], ["H", "2i", 0.1668, 0.8839, 0.1896], ["H", "2i", 0.1515, 0.4087, 0.3806], ["H", "2i", 0.2134, 0.7034, 0.982], ["H", "2i", 0.3267, 0.6512, 0.7935], ["H", "2i", 0.341, 0.0654, 0.7967], ["H", "2i", 0.4241, 0.437, 0.5906], ["H", "2i", 0.4294, 0.1342, 0.5901], ["Cl", "2i", 0.091, 0.8869, 0.8542], ["Cl", "2i", 0.4458, 0.1653, 0.3008]], "relaxed_in": "r²SCAN+rVV10", "starting_structure": "a measured one from the Crystallography Open Database"}, "values": {"gap_slope_with_pressure_meV_per_GPa": null, "gap_slope_with_log_volume_eV": null, "least_direct_gap_slope_with_log_volume_eV": null, "hydrostatic_bulk_modulus_GPa": null}, "ground_state": {"method": "r²SCAN+rVV10", "program": "dft", "energy_above_hull_meV_per_atom": 244, "band_gap_eV": 2.72, "band_gap_with_spin_orbit_eV": 2.72, "magnetic_order": "none"}, "notes_on_the_results": {"notes": ["Under pressure the cell's shape doesn't follow smoothly, so the numbers that follow may be far off, and don't count as results. With 2% less and more volume (steps of 0.02 in ln V), and the shape and atoms relaxed, the pressure changes by +0.27 and −0.22 GPa, which is a bulk modulus of 12.4 GPa. Each 1% of volume changes a by 1.00%, b by −0.04% and c by 0.31%, and the angles too. The r²SCAN+rVV10 gap changes by −1 meV when squeezed and by +7 meV when stretched, so dE/d ln V is 0.20 eV and dE/dP is −16.0 meV per GPa. The least direct gap changes by 0 meV when squeezed and by +14 meV when stretched. Those make no single slope. The squeezed side alone gives a dE/d ln V of 0.00 eV and the stretched side 0.68, and neither counts as a result.", "Its elastic constants didn't settle whether the structure is mechanically stable, and these results are for it with its symmetry kept.", "The remaining notes are on the crystal's structure and ground state.", "The crystal's relaxation moved far from the starting structure.", "Its volume ends 7% smaller than in the measured structure from which it began. The calculation leaves out thermal and zero-point expansion."]}, "run_times": {"this_property": ["r²SCAN+rVV10 relaxation in a fixed cell, 11 runs (50 atoms, 96 k-points): from 31 s (1 step) to 3.8 min (8 steps) on 16 vCPUs (Intel Xeon), summing to 24 min.", "r²SCAN+rVV10 single point with band energies, 3 runs (50 atoms, 3×3×3 k-mesh, bands at 63 k-points): 29 to 88 s each on 16 vCPUs (Intel Xeon), summing to 2.9 min.", "Together these used 7.1 vCPU-hours."]}}